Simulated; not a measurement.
{"formula": "Rb2HfBr5F", "space_group": "I4mm", "property": "relaxed structure and formation energy", "method": {"name": "r²SCAN+rVV10", "program": "dft"}, "notes": ["A learned potential took the relaxation's first steps, and DFT finished it. No distortion of lower symmetry was looked for, except any that an order of spins or orbitals brings, so the crystal may be unstable against one.", "The values with spin–orbit coupling rest on a further run, with no atom moved. All the others leave it out.", "The hull is built from a list of measured and predicted phases of these elements, in the same method. Most of those were relaxed by a learned potential and then loosely by DFT, which in a few left the potential's cell as it was.", "In our tests the cohesive energies of 22 transition metals missed by 0.4 eV per atom on average, and a compound carries its elements' errors in proportion.", "A label such as Br1 counts that element's sites, in the structure's order.", "The formation energy is relative to bcc Rb, hcp Hf, solid Br₂ and F₂ molecules.", "Our list of phases has no other structure of this formula, so none was compared.", "The gap of a halide in r²SCAN+rVV10 is typically 25 to 35% too narrow, by our tests.", "With spin–orbit coupling a gap in r²SCAN+rVV10 is usually too narrow, so it needn't be nearer the real one than the gap without."], "structure": {"cell": {"a": 7.512, "c": 10.13}, "sites": [["Rb", "4b", 0, 0.5, 0], ["Hf", "2a", 0, 0, 0.2461], ["Br", "2a", 0, 0, 0.5048], ["Br", "8c", 0.2465, 0.2465, 0.2499], ["F", "2a", 0, 0, 0.0554]], "relaxed_in": "r²SCAN+rVV10", "before_relaxation": {"source": "a calculated one from the Alexandria database", "space_group": "I4mm", "cell": {"a": 7.785, "c": 10.481}, "sites": [["Rb", "4b", 0, 0.5, 0], ["Hf", "2a", 0, 0, 0.2475], ["Br", "2a", 0, 0, 0.5002], ["Br", "8c", 0.2398, 0.2398, 0.2498], ["F", "2a", 0, 0, 0.0625]]}}, "values": {"formation_energy_eV_per_atom": -2.152, "energy_above_hull_meV_per_atom": 38, "cohesive_energy_eV_per_atom": 4.0, "band_gap_eV": 3.47, "gap_is_direct": true, "least_direct_gap_eV": 3.47, "density_g_per_cm3": 4.46, "volume_Å3_per_atom": 31.76, "magnetic_order": "none", "formation_energy_with_spin_orbit_eV_per_atom": -2.149, "band_gap_with_spin_orbit_eV": 3.33, "least_direct_gap_with_spin_orbit_eV": 3.33, "dimensions_of_bonding": 3, "is_polar": true, "nearest_neighbours_Å": {"Hf–F": 1.93, "Hf–Br": 2.62, "Rb–Br": 3.67}, "neighbours": {"Rb": "10 Br (8 at 3.67 and 2 at 3.76 Å)", "Hf": "1 F at 1.93 Å and 5 Br at 2.62 Å [HfFBr₅ octahedron]", "Br1": "1 Hf at 2.62 Å and 4 Rb at 3.76 Å", "Br2": "1 Hf at 2.62 Å and 4 Rb at 3.67 Å", "F": "1 Hf at 1.93 Å"}, "shortest_distances_of_other_pairs_Å": {"Rb–F": 3.8}, "lowest_mixture_of_other_formulas": [{"formula": "Rb2HfBr6", "space_group": "Fm-3m", "share_of_atoms": 0.75, "formation_energy_eV_per_atom": -1.863, "structure_is_by_analogy": true}, {"formula": "HfF4", "space_group": "P2_1/c", "share_of_atoms": 0.139, "formation_energy_eV_per_atom": -4.119, "structure_is_by_analogy": true}, {"formula": "RbBr", "space_group": "Pm-3m", "share_of_atoms": 0.111, "formation_energy_eV_per_atom": -1.985, "structure_is_from": "the Materials Project"}], "energy_above_that_mixture_meV_per_atom": 38}, "notes_on_the_results": {"notes": ["The HfF₄ in the mixture lies 9 meV per atom below a measured form, which is in space group C2/c (COD 1539700).", "The RbBr in the mixture lies 3 meV per atom below its usual form, which is in space group Fm-3m (COD 9009737).", "No moments survive from a start with parallel spins.", "The band gap is direct, at Γ."], "on_the_method": {"known_error": "On compounds with a large volume per atom in our tests, it missed measured formation enthalpies by 0.06 eV per atom and volumes by 1.7% on average. Its competing phases and elements may have used any of our builds. Put on one zero, their energies agreed within 0.13 meV per atom in nine of ten, but about one magnetic run in fifty ended in another state."}}, "run_times": {"relaxation_and_ground_state": ["The learned potential PET-MAD, first guess at the structure, which DFT may not use (9 atoms): 12 s on 4 vCPUs (AMD EPYC).", "r²SCAN+rVV10 single point, 3 runs (9 atoms): from 10 s (3×3×3 k-mesh) to 13 s (3×3×3 k-mesh, spin-polarised) on 4 vCPUs, summing to 35 s.", "r²SCAN+rVV10 relaxation (9 atoms, 3×3×3 k-mesh, 6 steps): 19 s on 4 vCPUs (Intel Xeon).", "r²SCAN+rVV10 single point with band energies, 2 runs (9 atoms, 3×3×3 k-mesh): 13 s (bands at 16 k-points) and 24 s (bands at 38 k-points) on 4 vCPUs (Intel Xeon).", "r²SCAN+rVV10+SOC single point with band energies, 2 runs (9 atoms, 3×3×3 k-mesh): 9 s (bands at 8 k-points) and 9 s (with a search for the band edges over many further k-points) on 16 vCPUs (Intel Xeon).", "Together these used 12 vCPU-minutes."]}}